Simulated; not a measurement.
{"conductor": "NiSi (MnP type)", "space_group": "Pnma", "boundary": "(201) twin boundary", "disorientation_deg": 49, "series": ["The resistance of grain boundaries in NiSi (MnP type): twins by 180° about the boundary's normal", "The resistance of the (201) twin boundary in MnP type conductors"], "method": "Landauer transmission at zero bias between two semi-infinite perfect crystals, from plane-wave PAW DFT in our DFT code, in r²SCAN, PBEsol and LAK (the meta-GGA of Lebeda, Aschebrock and Kümmel), all on one structure. The junction's potential comes from a slab of 164 atoms, with about 15 Å or more of each crystal, k-points that span 38 Å or more, a Gaussian smearing of 0.1 eV and no search for lower electronic states. The program then solved that slab again with Fermi–Dirac occupations at 300 K, on k-points that it chose for an error of 1% in the resistance (160 inequivalent ones in r²SCAN, where the table of runs counts the first run's). Each crystal's potential comes from a bulk run of its own. The plane waves fade out smoothly around 480 eV in r²SCAN, 360 eV in PBEsol and 570 eV in LAK. The conductance per area, G, is averaged over the electrons' energies at 300 K, with the atoms at rest, and is summed over 456 inequivalent k-points in r²SCAN, which the program refined. With G₁ and G₂ the perfect crystals' ballistic conductances, the specific resistance is 1/G − (1/G₁ + 1/G₂)/2, a formula that takes the arriving electrons' directions to be randomised. 1 fΩ m² is 10⁻¹⁵ Ω m².", "structure_found_by": "The clean boundary is flat, ordered and at 0 K. 3,181 trials on interatomic potentials, ranked by the learned potential PET-MAD, proposed its forms, at the crystal's own composition. r²SCAN relaxed the best in a periodic bicrystal, whose boundaries are about 13 Å apart, and this is the lowest that ended soundly, or the simplest that ties with it. It was then set between two perfect crystals at r²SCAN's lattice, which were held at the offset of that bicrystal's grains, and r²SCAN relaxed the 18 Å between them again, in a slab with about 7 Å or more of each.", "tests": "On 15 ordered grain boundaries in 11 conductors, 25 Å of each crystal in the slab changed the resistance by at most 0.5%. Relaxing a region about 10 Å thicker around each of those boundaries changed its resistance by at most 2%. As a second code, SIESTA with TBtrans repeated 200 of our smaller ordered boundaries in PBEsol, on the same structures and by the same formula. Of those, 95 had a guest, and 183 were drawn at random. It gave no result on 2 more. Our DFT code's whole resistance differed from SIESTA's by a median 1.3%, and by at most 20%.", "lab_check": "We found no usable measurement of the resistance of a boundary or fault in such a compound. On elemental metals' clean boundaries this method missed its lab check, as in earlier studies, since real polycrystals resisted up to several times as much.", "results": {"r²SCAN": {"specific_resistance_fOhm_m2": 1.23, "conductance_per_fOhm_m2": 0.3612, "perfect_crystal's_ballistic_conductance_per_fOhm_m2": 0.649, "percent_of_channels_reflected": 44.4, "program's_estimate_of_the_k_sum's_error_in_the_conductance_percent": 0.6}, "PBEsol": {"specific_resistance_fOhm_m2": 1.21, "conductance_per_fOhm_m2": 0.3667, "perfect_crystal's_ballistic_conductance_per_fOhm_m2": 0.657, "percent_of_channels_reflected": 44.2, "program's_estimate_of_the_k_sum's_error_in_the_conductance_percent": 0.7}, "LAK": {"specific_resistance_fOhm_m2": 1.25, "conductance_per_fOhm_m2": 0.3564, "perfect_crystal's_ballistic_conductance_per_fOhm_m2": 0.641, "percent_of_channels_reflected": 44.4, "program's_estimate_of_the_k_sum's_error_in_the_conductance_percent": 0.5}}, "range_across_methods_as_percent_of_their_mean": 3.3, "resistivity_that_one_such_boundary_across_a_line_every_10_nm_would_add_uOhm_cm": {"r²SCAN": 12.3, "PBEsol": 12.1, "LAK": 12.5}, "copper_calculated_likewise": {"boundary": "Σ5 (210)[001] symmetric tilt boundary", "specific_resistance_fOhm_m2": {"r²SCAN": 0.142, "PBEsol": 0.14, "LAK": 0.146}, "this_boundary's_over_that": {"r²SCAN": 8.7, "PBEsol": 8.6, "LAK": 8.6}}, "the_boundary": {"about": "In r²SCAN, for the clean boundary in the periodic bicrystal. A bond joins unlike atoms within 2.94 Å. An atom is disturbed if its neighbours lie, as a root mean square, over a tenth of the shortest bond from their places in either grain.", "lattice_constants_A": [5.111, 3.345, 5.569], "energy_J_m2": 0.798, "excess_volume_A3_per_A2": 0.06, "repeat's_area_A2": 41.0, "the_boundary's_plane_is": "no mirror or glide plane", "disturbed_atoms_per_nm2": 31.7, "net_bonds_missing_per_nm2": 2.4, "shortest_distances_A": {"bicrystal": {"Ni–Ni": 2.54, "Ni–Si": 2.2, "Si–Si": 2.4}, "bulk": {"Ni–Ni": 2.64, "Ni–Si": 2.26, "Si–Si": 2.65}}}, "its_electrons": {"method": "r²SCAN", "percent_reflected_at_0.15_eV_below_the_Fermi_level_at_it_and_0.15_eV_above": [43, 44, 47], "least_and_most_Bader_charge_e": {"between_the_crystals": {"Si": [0.32, 0.66], "Ni": [-0.97, -0.31]}, "in_the_lower_crystal": {"Ni": -0.53, "Si": 0.52}}}, "structure": {"repeat_in_the_plane_A": [[3.3447, 0.0, 0.0], [0.0, 12.2546, 0.0]], "lower_crystal": {"fills_the_heights_below_A": 3.899, "vectors_A": [[3.3447, 0.0, 0.0], [0.0, 12.2546, 0.0], [0.0, 5.0615, 2.3226]], "atoms_A": [["Ni", 2.508, 9.499, 7.002], ["Ni", 4.181, 5.935, 8.092], ["Ni", 4.181, 5.488, 10.698], ["Ni", 2.508, 9.052, 9.609], ["Si", 2.508, 6.069, 6.391], ["Si", 4.181, 8.297, 8.213], ["Si", 4.181, 8.918, 11.31], ["Si", 2.508, 6.69, 9.487]]}, "atoms_between_A": [["Si", 2.508, 0.998, 4.047], ["Si", 0.836, 6.011, 4.372], ["Ni", 2.508, 4.457, 4.678], ["Si", 2.508, 8.816, 4.862], ["Ni", 2.508, 11.172, 4.954], ["Ni", 0.836, 0.855, 5.734], ["Si", 0.836, 3.237, 5.87], ["Ni", 0.836, 7.644, 6.111], ["Si", 2.508, 6.097, 6.428], ["Si", 0.836, 11.016, 6.658], ["Ni", 2.508, 9.484, 7.025], ["Si", 2.508, 1.607, 7.103], ["Ni", 2.508, 3.998, 7.255], ["Ni", 0.836, 5.984, 8.137], ["Ni", 0.836, 0.394, 8.306], ["Si", 0.836, 8.346, 8.329], ["Si", 2.508, 11.079, 8.757], ["Si", 0.836, 3.872, 8.92], ["Ni", 2.508, 2.322, 9.217], ["Si", 2.508, 6.755, 9.603], ["Ni", 2.508, 9.044, 9.788], ["Si", 0.836, 1.085, 10.396], ["Ni", 0.836, 10.946, 10.457], ["Ni", 0.836, 5.477, 10.67], ["Si", 2.508, 3.946, 10.944], ["Ni", 2.508, 1.854, 11.712], ["Si", 2.508, 11.829, 11.784], ["Si", 0.836, 9.036, 11.806], ["Ni", 2.508, 7.371, 11.861], ["Ni", 0.836, 3.611, 12.503], ["Si", 0.836, 5.825, 12.902], ["Si", 0.836, 1.231, 13.107], ["Ni", 0.836, 11.019, 13.115], ["Ni", 2.508, 9.213, 13.815], ["Si", 2.508, 7.023, 14.146], ["Ni", 2.508, 2.468, 14.284], ["Si", 0.836, 4.002, 14.688], ["Si", 2.508, 11.247, 14.821], ["Ni", 0.836, 0.553, 15.214], ["Si", 0.836, 8.593, 15.302], ["Ni", 0.836, 6.154, 15.445], ["Ni", 2.508, 4.209, 16.283], ["Si", 2.508, 1.807, 16.393], ["Ni", 2.508, 9.686, 16.592], ["Si", 0.836, 11.219, 16.909], ["Si", 2.508, 6.293, 17.168], ["Ni", 0.836, 7.832, 17.485], ["Si", 0.836, 3.42, 17.676], ["Ni", 0.836, 1.066, 17.793], ["Ni", 2.508, 11.374, 18.613], ["Si", 2.508, 9.013, 18.739], ["Ni", 2.508, 4.638, 18.866], ["Si", 0.836, 6.196, 19.211], ["Si", 2.508, 1.199, 19.502], ["Ni", 0.836, 2.756, 19.831], ["Si", 0.836, 10.627, 20.007], ["Ni", 0.836, 8.261, 20.125], ["Ni", 2.508, 6.318, 20.917], ["Si", 2.508, 3.958, 21.038], ["Ni", 2.508, 11.827, 21.215], ["Si", 0.836, 1.127, 21.55], ["Si", 2.508, 8.393, 21.832]], "upper_crystal": {"fills_the_heights_above_A": 21.994, "vectors_A": [[-3.3447, 0.0, 0.0], [0.0, -12.2546, 0.0], [0.0, -5.0615, 2.3226]], "atoms_A": [["Ni", 0.836, 2.756, 19.84], ["Ni", -0.836, 6.319, 20.93], ["Ni", -0.836, 6.767, 23.536], ["Ni", 0.836, 3.203, 22.446], ["Si", 0.836, 6.185, 19.228], ["Si", -0.836, 3.958, 21.051], ["Si", -0.836, 3.337, 24.148], ["Si", 0.836, 5.564, 22.325]]}}, "run_times": ["r²SCAN relaxation between two leads, in our DFT code (110 atoms): 11 s on one H200.", "r²SCAN transmission in our DFT code (164 atoms): 296 s on one H200.", "PBEsol transmission in our DFT code (164 atoms): 190 s on one H200.", "LAK transmission in our DFT code (164 atoms): 399 s on one H200."]}